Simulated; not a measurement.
{"formula": "K3TiF6", "space_group": "P-1", "property": "relaxed structure and formation energy", "method": {"name": "r²SCAN+U (U = 1.4 eV on Ti)", "program": "our DFT code", "known_error": "On oxides and halides with a U in our tests, it missed measured formation enthalpies by 0.03 eV per atom and volumes by 1% on average. Its competing phases and elements may have used any of our builds. Put on one zero, their energies agreed within 0.13 meV per atom in nine of ten, but about one magnetic run in fifty ended in another state."}, "notes": ["A learned potential took the relaxation's first steps, and DFT finished it. No distortion of lower symmetry was looked for, except any that an order of spins or orbitals brings, so the crystal may be unstable against one.", "The hull is built from a list of measured and predicted phases of these elements, in the same method. Most of those were relaxed by a learned potential and then loosely by DFT, which in a few left the potential's cell as it was.", "The energies of the metals with a U, and of O₂, F₂ and Cl₂, each have a shift that is fitted to measured formation enthalpies.", "In our tests on fluorides of Cr and Co, the method favoured the metal's higher valence by about 0.2 eV per metal atom, which bears on the energy above the hull.", "A label such as K1 counts that element's sites, in the structure's order.", "The formation energy is relative to bcc K, Ti's fitted energy and F₂'s fitted energy.", "In our tests on five chlorides and bromides, the gap in r²SCAN with a U was up to 1.5 eV too narrow. We have tested no fluoride, whose gap may be several eV too narrow.", "r²SCAN+U can choose the wrong magnetic order, or give one to a crystal that really has none.", "A U can give moments to a compound with one d electron that really has none, as it does the metal SrVO₃, and VO₂, whose ions really pair."], "caution": "Some of these results are doubtful; see the notes after them.", "values": {"formation_energy_eV_per_atom": -3.347, "energy_above_hull_meV_per_atom": 15, "band_gap_eV": 2.07, "gap_is_direct": true, "least_direct_gap_eV": 2.07, "density_g_per_cm3": 2.74, "volume_Å3_per_atom": 16.9, "magnetic_order": "ferromagnetic", "kind_of_order_is_decided_in_this_method": false, "net_moment_μB_per_formula_unit": 1.0, "dimensions_of_bonding": 3, "is_polar": false, "nearest_neighbours_Å": {"Ti–F": 1.94, "K–F": 2.53}, "neighbours": {"K1": "6 F (2 at 2.53, 2 at 2.57 and 2 at 2.59 Å) [KF₆ octahedron, angles 83 to 97°]", "K2": "9 F at 2.65 to 3.48 Å [2 more F at 3.61 to 3.68 Å]", "Ti": "6 F (2 at 1.94, 2 at 2.00 and 2 at 2.01 Å) [TiF₆ octahedron]", "F1": "1 Ti at 2.01 Å and 4 K (3 at 2.57 to 2.83 and 1 at 3.26 Å)", "F2": "1 Ti at 1.94 Å and 4 K (3 at 2.59 to 2.94 and 1 at 3.48 Å)", "F3": "1 Ti at 2.00 Å and 4 K (3 at 2.53 to 2.71 and 1 at 3.48 Å)"}, "shortest_distances_of_other_pairs_Å": {"K–Ti": 3.6, "K–K": 3.75}, "lowest_mixture_of_other_formulas": [{"formula": "K2TiF5", "space_group": "Pnma", "share_of_atoms": 0.8, "formation_energy_eV_per_atom": -3.422, "structure_is_from": "the Materials Project"}, {"formula": "KF", "space_group": "Fm-3m", "share_of_atoms": 0.2, "formation_energy_eV_per_atom": -2.939, "structure_is_from": "the Materials Project"}], "energy_above_that_mixture_meV_per_atom": -21}, "structure": {"cell": {"a": 6.004, "b": 6.252, "c": 6.123, "alpha": 91.17, "beta": 117.56, "gamma": 119.03}, "sites": [["K", "1a", 0, 0, 0], ["K", "2i", 0.495, 0.2578, 0.7264], ["Ti", "1g", 0, 0.5, 0.5], ["F", "2i", 0.0437, 0.8009, 0.3683], ["F", "2i", 0.0722, 0.6807, 0.8112], ["F", "2i", 0.4453, 0.6572, 0.6806]], "relaxed_in": "r²SCAN+U (U = 1.4 eV on Ti)", "before_relaxation": {"source": "a calculated one from the Open Quantum Materials Database", "space_group": "P-1", "cell": {"a": 5.937, "b": 5.986, "c": 6.108, "alpha": 90.71, "beta": 118.02, "gamma": 119.5}, "sites": [["K", "1a", 0, 0, 0], ["K", "2i", 0.4915, 0.2495, 0.7307], ["Ti", "1g", 0, 0.5, 0.5], ["F", "2i", 0.0196, 0.7962, 0.3527], ["F", "2i", 0.0929, 0.7001, 0.8213], ["F", "2i", 0.4487, 0.6682, 0.6658]]}}, "repeats": [{"of": "relaxation and ground state", "report": ["VASP relaxed K₃TiF₆ again in r²SCAN+U, from our DFT code's structure and magnetic order, with VASP's own PAW files. Our DFT code's values are in brackets.", "It has space group P-1, with a = 6.004 Å (6.004 Å), b = 6.246 Å (6.252 Å), c = 6.122 Å (6.123 Å), α = 91.11° (91.17°), β = 117.61° (117.56°), γ = 119.06° (119.03°), and no atom shifted by more than 0.005 Å within the cell.", "Formation energy: −3.331 eV per atom (−3.347).", "Volume: 16.87 Å³ per atom (16.90).", "Gap: 1.91 eV (2.07).", "Net moment: 1.00 μB per formula unit (1.00).", "Largest site moment: 0.72 μB (0.71).", "VASP's U acts within its atomic spheres, on other orbitals than our DFT code's, so the codes differ more than they would without a U. VASP's fitted energies for Ti and F were matched to our DFT code's results, so the formation energies agree partly by construction.", "The repeat ended in the magnetic order that it was started in.", "VASP can't search for the lowest filling of the d orbitals, so it was started from the one that our DFT code found, and kept that. Started from free atoms instead, it finds the same filling."], "run_times": {"this_calculation": ["The learned potential PET-OMat, finite-difference Hessian to precondition DFT's relaxation (10 atoms): 10 s on 4 vCPUs (Intel Xeon)."]}}], "notes_on_the_results": {"notes": ["The lowest orders that were compared lie within 1 meV per magnetic atom of each other, so in this method the crystal would order only below about 10 K, if at all, unless other pairs of spins couple more strongly.", "The crystal lies 15 meV per atom above another structure of this formula, one built by analogy with a form of K₃TiCl₆, in space group P2_1/c. That structure has a formation energy of −3.361 eV per atom and 16.0 Å³ per atom, and is listed with 40 atoms in its primitive cell. On its own mesh of k-points, that structure's gap is 2.1 eV in r²SCAN+U (a full calculation may find another magnetic order, and a gap that differs by about 1 eV).", "The magnetic order is undecided, since the lowest states are too close to rank with confidence.", "Occupations of the d shells' natural orbitals, out of 1 for each spin, with U = 1.4 eV on Ti: Ti, majority 0.99, 0.20, 0.17, 0.10 × 2 and minority 0.18, 0.16, 0.09 × 2, 0.07.", "The electrons with a U may settle in several states, and this is the lowest that a search found in this cell.", "The band gap is direct, at the zone-boundary point k = (0, 0.5, −0.5). Both edges of the gap belong to the majority spin. Here k is in the reciprocal axes of the conventional cell."]}, "run_times": {"relaxation_and_ground_state": ["The learned potential PET-MAD, first guess at the structure, which DFT may not use (10 atoms): 10 s on 4 vCPUs (AMD EPYC).", "Our DFT code, r²SCAN+U single point, 11 runs (10 atoms): from 8 s (60 k-points, light settings) to 25 s (60 k-points, spin-polarised) on 4 vCPUs, summing to 3.2 min.", "Our DFT code, r²SCAN+U single point, 10 runs (spin-polarised): from 8 s (20 atoms, 30 k-points, light settings) to 21 s (20 atoms, 105 k-points) on 16 vCPUs (AMD EPYC), summing to 2.1 min.", "Our DFT code, r²SCAN+U search for the lowest filling of the orbitals, 2 runs (10 atoms, 3×3×3 k-mesh, spin-polarised, light settings): 9 s to 1.8 min each on 4 vCPUs (AMD EPYC).", "Our DFT code, r²SCAN+U relaxation (10 atoms, 60 k-points, spin-polarised, 12 steps): 29 s on 16 vCPUs (AMD EPYC).", "Our DFT code, r²SCAN+U single point with band energies, 2 runs (10 atoms, 210 k-points, spin-polarised): 13 s (bands at 45 k-points) and 20 s (bands at 230 k-points) on 16 vCPUs (AMD EPYC).", "Together these used 71 vCPU-minutes."]}}